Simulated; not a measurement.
{"material": "amorphous SiO₂/largely crystalline HfO₂ with an oxide layer of 75% Ta and 25% Ca", "family": "dipole layers between amorphous silica and largely crystalline hafnia", "design": {"dopant": "Ca", "codopant": "Ta", "share": 75}, "added_cations_1e14_per_cm2": {"Ca": 1.81, "Ta": 5.44}, "method": "Learned potentials made this structure. NEP89 quenched the two films, and PET-MAD relaxed them, and then, with every mass set to 25 u, melted the middle of the stack at 5000 K, held it at 3200 K for 4.5 ps, cooled it to 1400 K in 9 ps and then to 100 K, and relaxed it. r²SCAN at 500 eV (PAW, Γ point, dipole correction) then relaxed it for up to 12 steps, towards 0.12 eV/Å. Atoms tagged 0 stayed where the potentials put them, and those tagged 2 moved as one body. The undoped stacks' and crystalline oxides' values were calculated beforehand in the DFT code, with the same PAW files. A threshold shift is the vacuum step of a blank, which is the same stack with a layer of HfO₂, less this stack's.", "check_against_measurements": "This method missed its check: for six elements, differences between mean shifts were 0.32 V off, where 0.25 was allowed and predicting no change gives 0.44. That supports a large change's direction, and not its size. The other quantities are unchecked. No measured shift was compared for Ca.", "limits": "There is no silicon channel, gate metal or fixed charge, and the layer was put at the interface by hand. The potentials have no explicit long-range electrostatics. PET-MAD's energies favour large dipoles more than r²SCAN's do, so it probably exaggerates differences between layers. The slab's free faces can set its gap. The melt's height is fixed by an assumed volume for each oxide, which the added thickness mostly repeats.", "note": "This is one small glass. Its step scatters from glass to glass by 0.6 to 1.2 V, depending on the layer, so only the mean of many is a prediction. A state's shares are as the DFT code divides it among the atoms, and another division would give other shares.", "zero_of_the_shifts": "The blank only adds HfO₂ to HfO₂, which should shift nothing, yet its vacuum step lies 0.26 ± 0.05 V from that of the stack with no layer, for an unknown cause. So the zero of these shifts is unsure by about that much, and those from the blank were mostly more negative than the measured ones.", "threshold_shift_of_all_cells_V": {"mean": -0.268, "standard_error": 0.07, "cells": 128, "mean_from_the_stack_with_no_layer": -0.003}, "r2SCAN": {"vacuum_step_hafnia_less_silica_eV": 0.227, "slab_gap_eV": 3.293, "highest_filled_state_shares": {"Si": 0.0, "O": 0.94, "Hf": 0.06, "Ta": 0.0, "Ca": 0.0}, "lowest_empty_state_shares": {"Si": 0.02, "O": 0.35, "Hf": 0.01, "Ta": 0.61, "Ca": 0.01}, "threshold_shift_V": -0.623, "largest_force_left_eV_per_angstrom": 0.09, "dopants": {"Ca": {"effective_coordination_number": 3.88, "oxygen_bond_angstrom": 2.328, "share_of_its_oxygens_on_Si": 0.33, "share_of_its_oxygens_on_Hf": 0.67}, "Ta": {"effective_coordination_number": 4.88, "oxygen_bond_angstrom": 1.927, "share_of_its_oxygens_on_Si": 0.43, "share_of_its_oxygens_on_Hf": 0.57}}, "Si_O_Si_bridges": 41, "oxygens_on_one_Si": 15, "O_O_bonds": 0}, "structure_from_the_learned_potentials": {"cell_angstrom": [10.5, 10.5, 30.0], "elements": "Si O O Si Si Si Si O O Si Si O Si O O O O O O Si O O Si O O O O Si O Si O Si O O O O O O Si O O O Si O Si O Si Si O Si O Si Si O O Si O O O O O O O Si O Si O O O O O O O O O O Hf O O O O O O Hf Hf O Hf Hf Hf Hf O Hf O O Hf Hf Hf O O O O O O Hf Hf O O O O O O O Hf O O Hf O O O O O Hf O Hf O O O O O O O Hf O Hf O Hf Hf O O O Hf O Hf Hf Ta O O O Ta O O Ca O O Ta O O Ta O Ta O Ca O O O O O O Ta", "tags": "1110011111001010100011011001101010001010101110000111001010011011011101011112112112111111121112112111212211211121221112212111221212211211211122111111111111111111111111111", "positions_angstrom": [[7.293, 0.544, 12.724], [4.416, 4.728, 10.258], [3.607, 9.287, 12.183], [3.596, 3.694, 6.397], [5.059, 10.08, 8.217], [7.904, 4.778, 11.877], [1.308, 5.07, 12.695], [8.404, 0.25, 11.551], [0.709, 2.176, 17.991], [0.137, 6.895, 14.514], [6.963, 6.134, 7.984], [6.933, 4.547, 8.275], [9.538, 9.862, 10.82], [4.485, 0.013, 5.007], [4.215, 7.204, 10.816], [4.47, 0.942, 7.521], [1.505, 6.722, 15.358], [0.477, 1.61, 7.664], [4.698, 9.013, 7.069], [1.615, 8.083, 6.856], [0.659, 4.491, 11.314], [10.187, 5.795, 9.134], [4.222, 6.594, 6.35], [3.292, 1.183, 12.854], [6.662, 4.895, 12.882], [10.227, 4.294, 7.006], [6.672, 10.283, 8.384], [4.633, 8.732, 11.006], [2.881, 5.404, 12.354], [5.058, 1.201, 6.004], [9.088, 4.023, 12.728], [3.952, 9.093, 5.605], [10.027, 0.1, 9.487], [4.401, 7.62, 5.069], [2.312, 8.982, 5.647], [0.42, 6.954, 6.784], [0.61, 6.52, 13.006], [8.428, 6.353, 7.282], [4.389, 3.312, 9.469], [5.656, 6.439, 7.092], [0.452, 9.595, 11.664], [4.059, 3.789, 7.945], [4.44, 1.975, 11.98], [3.689, 2.23, 10.513], [7.245, 3.273, 9.182], [4.502, 2.638, 5.553], [7.608, 0.792, 7.485], [0.862, 3.185, 7.481], [8.03, 2.126, 8.356], [7.471, 7.616, 10.666], [9.515, 5.819, 14.857], [0.924, 5.027, 9.822], [9.959, 5.845, 7.523], [2.048, 3.235, 6.381], [8.807, 8.484, 10.432], [10.395, 0.1, 7.918], [6.856, 7.078, 9.277], [1.39, 3.783, 8.908], [3.802, 5.15, 5.749], [4.453, 9.642, 9.659], [4.671, 3.386, 12.669], [8.996, 0.065, 7.056], [6.847, 9.854, 13.658], [3.431, 5.838, 10.862], [0.916, 9.347, 7.657], [0.046, 9.917, 15.519], [5.831, 2.598, 9.486], [6.251, 8.53, 11.316], [6.688, 1.162, 6.169], [7.875, 3.803, 10.574], [2.917, 7.122, 7.265], [8.077, 6.331, 11.464], [3.688, 10.463, 21.023], [0.606, 1.462, 12.691], [9.306, 6.85, 17.309], [6.744, 0.333, 24.993], [9.875, 7.536, 19.151], [3.782, 5.398, 20.261], [8.674, 6.109, 23.353], [6.364, 4.068, 20.403], [0.312, 9.841, 17.144], [9.938, 4.069, 22.612], [3.745, 5.416, 17.38], [7.069, 10.14, 20.018], [2.689, 9.152, 20.007], [6.11, 6.272, 22.067], [0.039, 0.53, 18.901], [5.158, 6.916, 20.35], [0.237, 2.436, 21.691], [5.271, 5.91, 23.863], [9.156, 7.673, 21.164], [5.632, 2.354, 21.911], [8.752, 10.043, 15.761], [3.584, 9.501, 23.821], [5.1, 2.317, 16.446], [10.343, 5.991, 22.059], [7.61, 7.688, 22.647], [4.092, 2.796, 20.622], [8.132, 8.741, 18.559], [2.735, 10.238, 18.321], [6.656, 4.911, 24.837], [5.732, 10.498, 18.466], [0.376, 7.61, 23.117], [5.504, 9.952, 23.803], [4.663, 4.022, 19.048], [6.516, 8.456, 20.958], [7.418, 2.776, 22.903], [3.425, 7.765, 21.389], [6.721, 1.604, 20.222], [0.598, 8.977, 20.038], [1.996, 2.572, 22.738], [10.187, 5.73, 19.974], [2.748, 0.644, 22.566], [6.069, 7.98, 23.973], [1.189, 4.799, 17.252], [8.031, 8.329, 16.637], [7.13, 6.59, 16.01], [6.389, 0.365, 22.186], [4.63, 4.196, 22.84], [6.23, 3.222, 17.886], [3.517, 6.641, 24.365], [2.95, 4.174, 21.758], [1.397, 3.708, 20.437], [8.386, 5.045, 16.23], [8.552, 9.367, 23.264], [9.896, 0.901, 22.708], [10.08, 8.377, 14.908], [8.908, 2.496, 24.942], [5.952, 8.673, 16.54], [1.844, 5.735, 22.331], [4.464, 1.387, 23.389], [0.248, 3.963, 18.843], [9.527, 2.692, 20.059], [8.186, 1.025, 23.824], [1.426, 7.308, 18.508], [10.173, 9.492, 21.957], [8.31, 4.152, 24.038], [9.036, 10.423, 20.318], [1.102, 0.821, 20.661], [3.688, 2.749, 17.782], [2.467, 7.768, 23.121], [1.462, 9.699, 22.869], [7.644, 3.083, 19.316], [5.233, 6.712, 16.728], [9.94, 2.645, 13.658], [4.306, 8.289, 19.044], [3.546, 7.961, 16.594], [4.231, 0.422, 16.033], [2.184, 6.458, 17.08], [6.533, 4.052, 15.473], [5.85, 6.086, 18.609], [4.883, 9.439, 14.306], [1.488, 9.909, 14.441], [4.723, 6.162, 14.766], [1.821, 10.453, 12.705], [10.418, 1.123, 15.209], [8.626, 1.31, 17.946], [8.498, 1.426, 16.095], [5.886, 1.175, 12.057], [5.271, 4.492, 14.131], [2.139, 6.074, 9.923], [1.954, 2.865, 16.201], [6.729, 1.305, 15.794], [8.256, 1.624, 13.597], [8.839, 4.241, 18.011], [1.032, 3.919, 13.843], [9.199, 3.197, 15.477], [4.022, 3.336, 15.141], [4.356, 9.708, 17.514]]}, "structure_after_r2SCAN": {"cell_angstrom": [10.5, 10.5, 30.0], "elements": "Si O O Si Si Si Si O O Si Si O Si O O O O O O Si O O Si O O O O Si O Si O Si O O O O O O Si O O O Si O Si O Si Si O Si O Si Si O O Si O O O O O O O Si O Si O O O O O O O O O O Hf O O O O O O Hf Hf O Hf Hf Hf Hf O Hf O O Hf Hf Hf O O O O O O Hf Hf O O O O O O O Hf O O Hf O O O O O Hf O Hf O O O O O O O Hf O Hf O Hf Hf O O O Hf O Hf Hf Ta O O O Ta O O Ca O O Ta O O Ta O Ta O Ca O O O O O O Ta", "tags": "1110011111001010100011011001101010001010101110000111001010011011011101011112112112111111121112112111212211211121221112212111221212211211211122111111111111111111111111111", "positions_angstrom": [[7.327, 0.709, 12.722], [4.437, 4.769, 10.249], [3.626, 9.317, 12.177], [3.596, 3.694, 6.397], [5.059, 10.08, 8.217], [7.903, 4.795, 11.866], [1.325, 5.233, 12.687], [8.394, 0.331, 11.53], [0.66, 2.433, 18.028], [0.17, 7.092, 14.515], [6.963, 6.134, 7.984], [6.933, 4.547, 8.275], [9.53, 9.914, 10.845], [4.485, 0.013, 5.007], [4.243, 7.259, 10.709], [4.47, 0.942, 7.521], [1.527, 6.947, 15.38], [0.477, 1.61, 7.664], [4.698, 9.013, 7.069], [1.615, 8.083, 6.856], [0.693, 4.606, 11.316], [10.195, 5.804, 9.128], [4.222, 6.594, 6.35], [3.378, 1.19, 12.891], [6.632, 4.835, 12.832], [10.227, 4.294, 7.006], [6.672, 10.283, 8.384], [4.636, 8.773, 11.004], [2.886, 5.576, 12.314], [5.058, 1.201, 6.004], [9.13, 4.161, 12.731], [3.952, 9.093, 5.605], [10.026, 0.099, 9.482], [4.401, 7.62, 5.069], [2.312, 8.982, 5.647], [0.42, 6.954, 6.784], [0.64, 6.686, 13.009], [8.428, 6.353, 7.282], [4.397, 3.344, 9.479], [5.656, 6.439, 7.092], [0.434, 9.703, 11.708], [4.059, 3.789, 7.945], [4.446, 2.101, 12.033], [3.695, 2.296, 10.552], [7.253, 3.276, 9.188], [4.502, 2.638, 5.553], [7.608, 0.792, 7.485], [0.862, 3.185, 7.481], [8.03, 2.126, 8.356], [7.464, 7.65, 10.669], [9.549, 6.018, 14.867], [0.953, 5.057, 9.802], [9.959, 5.845, 7.523], [2.048, 3.235, 6.381], [8.812, 8.517, 10.498], [10.395, 0.1, 7.918], [6.884, 7.112, 9.258], [1.39, 3.783, 8.908], [3.802, 5.15, 5.749], [4.451, 9.691, 9.66], [4.507, 3.513, 12.746], [8.996, 0.065, 7.056], [6.842, 10.044, 13.666], [3.449, 5.905, 10.809], [0.916, 9.347, 7.657], [0.055, 10.099, 15.54], [5.831, 2.616, 9.485], [6.253, 8.568, 11.318], [6.688, 1.162, 6.169], [7.91, 3.803, 10.567], [2.917, 7.122, 7.265], [8.029, 6.352, 11.461], [3.678, 10.808, 21.049], [0.682, 1.599, 12.717], [9.291, 7.109, 17.342], [6.72, 0.667, 25.019], [9.876, 7.814, 19.171], [3.773, 5.71, 20.279], [8.65, 6.443, 23.379], [6.34, 4.409, 20.439], [0.302, 10.051, 17.164], [9.914, 4.403, 22.638], [3.754, 5.636, 17.404], [7.061, 10.464, 20.01], [2.682, 9.496, 20.05], [6.087, 6.609, 22.093], [0.018, 0.786, 18.952], [5.145, 7.233, 20.38], [0.209, 2.771, 21.734], [5.247, 6.243, 23.889], [9.146, 7.989, 21.191], [5.609, 2.68, 21.95], [8.765, 10.26, 15.759], [3.56, 9.834, 23.847], [5.123, 2.462, 16.573], [10.314, 6.322, 22.091], [7.586, 8.021, 22.673], [4.064, 3.111, 20.666], [8.16, 9.062, 18.577], [2.729, 10.51, 18.323], [6.632, 5.244, 24.863], [5.728, 10.829, 18.41], [0.352, 7.944, 23.143], [5.48, 10.286, 23.829], [4.629, 4.298, 19.086], [6.51, 8.791, 20.961], [7.394, 3.11, 22.93], [3.412, 8.096, 21.421], [6.687, 1.924, 20.233], [0.587, 9.288, 20.037], [1.972, 2.906, 22.764], [10.132, 6.012, 19.996], [2.724, 0.978, 22.592], [6.045, 8.314, 23.999], [1.195, 5.029, 17.278], [8.021, 8.57, 16.672], [7.158, 6.833, 15.999], [6.365, 0.699, 22.212], [4.606, 4.53, 22.866], [6.209, 3.527, 17.93], [3.493, 6.975, 24.391], [2.925, 4.51, 21.793], [1.387, 4.019, 20.451], [8.39, 5.268, 16.215], [8.528, 9.7, 23.29], [9.872, 1.235, 22.734], [10.096, 8.582, 14.875], [8.884, 2.83, 24.968], [5.954, 8.884, 16.589], [1.82, 6.069, 22.357], [4.44, 1.721, 23.416], [0.219, 4.243, 18.875], [9.493, 3.017, 20.102], [8.162, 1.359, 23.85], [1.418, 7.528, 18.538], [10.15, 9.812, 21.998], [8.286, 4.486, 24.064], [9.009, 10.738, 20.376], [1.074, 1.138, 20.691], [3.688, 2.955, 17.861], [2.443, 8.102, 23.147], [1.438, 10.033, 22.895], [7.613, 3.422, 19.368], [5.26, 6.91, 16.707], [9.99, 2.796, 13.691], [4.304, 8.634, 19.113], [3.572, 8.166, 16.633], [4.24, 0.622, 16.033], [2.188, 6.685, 17.114], [6.586, 4.31, 15.49], [5.842, 6.435, 18.62], [4.854, 9.661, 14.28], [1.515, 10.071, 14.476], [4.74, 6.308, 14.74], [1.818, 10.568, 12.728], [10.452, 1.314, 15.215], [8.606, 1.526, 18.012], [8.554, 1.64, 16.163], [5.948, 1.418, 12.086], [5.269, 4.621, 14.163], [2.177, 6.092, 9.832], [1.988, 3.069, 16.29], [6.8, 1.591, 15.797], [8.335, 1.772, 13.543], [8.82, 4.487, 17.999], [1.069, 4.09, 13.841], [9.249, 3.389, 15.485], [4.089, 3.483, 15.248], [4.348, 9.924, 17.538]]}, "run_times": ["melt and quench of 2 cells with the learned potential PET-MAD, 64 runs (169 atoms): 2,121 to 4,996 s each on 4 vCPUs (AMD EPYC, Intel Xeon).", "r²SCAN relaxation, 128 runs (169 atoms): 104 to 1,045 s each on 16 vCPUs (AMD EPYC, Intel Xeon).", "HSE06 single point, 4 runs (169 atoms): 406 to 755 s each on 16 vCPUs (AMD EPYC)."]}